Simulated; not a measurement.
{"formula": "NiTiO3", "space_group": "R-3", "property": "the optical frequencies, with the atoms that move in each", "method": {"name": "lattice dynamics at Γ, starting from the crystal as relaxed in r²SCAN0", "program": "our DFT code", "run_in": "r²SCAN0", "as_run": ["Our DFT code calculated the vibrations at Γ from displacements in r²SCAN0, for the relaxed crystal, in its magnetic order. The force constants come from a coarser k-mesh than usual, on which soft polar vibrations come out too soft."], "in_general": "The harmonic frequencies at the zone centre of the primitive cell are calculated in the ground state's own method and magnetic order, for a metal or an insulator. They leave out the longitudinal shift, anharmonicity and the rest of the zone, so they can't show that a crystal is stable. Against 15 or more crystals' measurements, r²SCAN's and HSE06's highest frequency was typically 2 or 3% off, more if soft. Our DFT code gives the force constants, or VASP the forces on displaced atoms, from which our own scripts take them. The scripts impose the crystal's symmetry and the acoustic sum rule, and find the modes."}, "notes": ["Our DFT code calculated the vibrations at Γ from displacements in r²SCAN0, for the relaxed crystal, in its magnetic order. The force constants come from a coarser k-mesh than usual, on which soft polar vibrations come out too soft."], "structure": {"cell": {"a": 5.005, "c": 13.726}, "sites": [["Ni", "6c", 0, 0, 0.1495], ["Ti", "6c", 0, 0, 0.3559], ["O", "18f", 0.0175, 0.7023, 0.2536]], "relaxed_in": "r²SCAN0", "starting_structure": "a measured one from the Crystallography Open Database"}, "values": {"lowest_optical_vibration_at_Γ_in_cm⁻¹": 199, "highest_vibration_at_Γ_without_the_longitudinal_shift_in_cm⁻¹": 746}, "notes_on_the_results": {"notes": ["Optical vibrations at Γ in cm⁻¹, each with the element that has the largest share of its kinetic energy: 199 (81% Ni), 239 (×2, 92% Ni), 246 (×2, 50% Ni), 258 (80% Ti), 291 (55% Ni), 305 (×2, 96% O), 321 (×2, 80% O), 357 (×2, 52% Ti), 395 (61% O), 409 (99% O), 450 (×2, 94% O), 488 (×2, 71% O), 499 (99% O), 519 (71% O), 560 (×2, 88% O), 638 (×2, 87% O), 726 (96% O), 746 (99% O). In a polar crystal these are the transverse frequencies.", "Each element's frequency in cm⁻¹, if one of its atoms moved in every primitive cell, all in step, with the other atoms held, as a root mean square over sites and directions: Ni 233, Ti 358 and O 485. The root mean square of all the frequencies at Γ, with the three acoustic ones as zero, is 421 cm⁻¹."]}, "run_times": {"this_calculation": ["Our DFT code, r²SCAN0 finite-difference Γ-point phonons with their ground state (20 atoms, 25 k-points, spin-polarised): 1.7 h on 16 vCPUs (AMD EPYC)."]}}